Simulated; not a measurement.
{"formula": "NaInSeS", "space_group": "I2_12_12_1", "property": "spin–orbit splittings at the band edges", "method": {"name": "r²SCAN with spin–orbit coupling", "program": "dft", "known_error": "In our tests on 11 semiconductors with no atom heavier than tellurium, r²SCAN's split-off energies were typically 5% under the measured ones (in Carrier and Wei, arXiv:cond-mat/0403409), while its gaps are usually too narrow, and its spin splittings have had only one test against measurement (Sakano et al., arXiv:1205.3005)."}, "notes": ["The bands, and so the gap, were made self-consistent with spin–orbit coupling, with no atom moved.", "Coordinates of k are in the reciprocal axes of the conventional cell.", "The remaining notes are on the crystal's structure and ground state.", "The gap in r²SCAN+rVV10 is typically 20 to 30% too narrow, by our tests."], "caution": "Some of these results are doubtful; see the notes after them.", "values": {"r²SCAN_gap_without_the_coupling_eV": 2.21, "r²SCAN_gap_with_the_coupling_eV": 2.19, "valence_top_at": "near k = (0, 0.02, 0)", "conduction_bottom_at": "Γ", "valence_spin_splitting_meV": 5, "valence_spin_splitting_coefficient_α_eV_Å": 0.12, "conduction_spin_splitting_meV": 0, "conduction_spin_splitting_coefficient_α_eV_Å": "under 0.05"}, "structure": {"cell": {"a": 6.614, "b": 6.742, "c": 9.832}, "sites": [["Na", "4c", 0, 0.25, 0.1028], ["In", "4c", 0, 0.25, 0.6214], ["Se", "4a", 0.7244, 0, 0.25], ["S", "4b", 0.25, 0.957, 0]], "relaxed_in": "r²SCAN+rVV10", "starting_structure": "a calculated one from the Open Quantum Materials Database"}, "ground_state": {"method": "r²SCAN+rVV10", "program": "dft", "energy_above_hull_meV_per_atom": 57, "magnetic_order": "none"}, "notes_on_the_results": {"notes": ["Without the coupling, the valence edge at Γ has three levels within 453 meV. With it, the second pair of levels there lies 373 meV lower than the first, and the third 561 meV lower. The closest fit to one threefold level has a split-off energy of 239 meV. That doesn't count as a value, since levels so far apart may be unrelated, and fit by chance.", "Without the coupling, the conduction edge isn't a threefold level that lies clear of the other bands, so it gets no split-off energy.", "Spins at the valence edge: the band's two branches lie 4.8 meV apart. The edge lies 0.019 Å⁻¹ from Γ, where time reversal makes them meet, and 1.1 meV higher than the band there. Near Γ they part by 2αk, with a linear coefficient α of 0.12 eV Å along [0 1 0], 0.07 along [1 0 0], and next to nothing at right angles to both. The spins turn the opposite way to k as k goes round the point, in Dresselhaus's pattern. Their component along any one axis makes up at most 75% of their squared length, with each direction of k weighted by its splitting squared. Rashba's pattern makes up 0% of the spins' squared length, with the same weights.", "Spins at the conduction edge: the band's two branches lie within 1 meV of each other. Near Γ they have no splitting that is linear in k, or one with a coefficient under 0.05 eV Å. The fit gives about 0.009, which is too small to be resolved here."]}, "run_times": {"this_property": ["r²SCAN single point, 2 runs (8 atoms): 5 s (48 k-points) and 11 s (200 k-points) on 4 vCPUs (AMD EPYC).", "r²SCAN single point with band energies, 2 runs (8 atoms, 48 k-points): 6 s (bands at 4 k-points) and 12 s (bands at 76 k-points) on 4 vCPUs (AMD EPYC).", "r²SCAN+SOC single point with band energies (8 atoms, 48 k-points, with a search for the band edges over many further k-points): 18 s on 16 vCPUs (AMD EPYC).", "Together these used 7.1 vCPU-minutes."]}}